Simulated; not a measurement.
{"formula": "Zr3Ni2Ge4", "space_group": "C2/m", "property": "band gap", "method": {"name": "HSE06, without phonons or spin–orbit coupling", "program": "dft", "known_error": "In our tests HSE06 closed several narrow gaps, of up to 0.3 eV, and an optical one of 0.75 eV. A zero can also be false where the real crystal has a lower symmetry."}, "values": {"band_gap_eV": 0.0}, "structure": {"cell": {"a": 10.092, "b": 3.997, "c": 7.741, "beta": 108.6}, "sites": [["Zr", "2a", 0, 0, 0], ["Zr", "4i", 0.3735, 0, 0.3065], ["Ni", "4i", 0.3114, 0, 0.6333], ["Ge", "4i", 0.0844, 0, 0.398], ["Ge", "4i", 0.2917, 0, 0.9228]], "relaxed_in": "r²SCAN", "starting_structure": "a calculated one from the Alexandria database"}, "ground_state": {"method": "r²SCAN", "program": "dft", "energy_above_hull_meV_per_atom": 78, "band_gap_eV": 0.0, "magnetic_order": "none"}, "run_times": {"this_property": ["HSE06 single point with band energies (9 atoms, 98 k-points, bands at 12 k-points): 16 s on 16 vCPUs (AMD EPYC)."]}}